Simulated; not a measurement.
{"formula": "TiNi4Rh", "space_group": "P6/mmm", "property": "orbital make-up of the electronic states", "method": {"name": "r²SCAN, with Löwdin's projections of the states", "program": "our DFT code", "known_error": "In our tests on 61 crystals, our DFT code and VASP agreed within 0.05 eV on a centre and 1 point on a share nine times in ten, but another choice of orbitals often changes a share by 10 to 60% of itself, and typically moves a centre by 0.1 eV, or by 0.3 for an early metal's d and 0.7 for a metal's p."}, "notes": ["Our DFT code projects the states on free atoms' orbitals, made orthogonal by Löwdin's method, and our own script averages over energy, so counts and shares are approximate.", "A shell's centre is the mean energy of the middle 80% of its filled states, over all its element's atoms, and its marks are the means around their 10% and 90% points. Its count includes its share of the bonds, so a formally empty shell has one too.", "Energies are from the Fermi level, and states are counted down to −12 eV, or −17 for Ti 3d. A shell may have gaps between its marks, so its centre is a mean and needn't be a level. Weight in a distant band can pull a mark far out, and the centre too.", "Densities of states are of both spins, and are converged to about 5%, except beside narrow peaks and in dips. Those at the Fermi level are averaged over about 0.1 eV, so beside a steep edge they take in its tail.", "The rest of the states lies in shells that aren't named, such as most elements' outer s, or in no orbital, as between the atoms. Most metals' empty p shells aren't projected on, so their neighbours' counts and shares take in part of that weight."], "caution": "The crystal's structure or ground state is in some doubt; see the notes after the results.", "structure": {"cell": {"a": 4.047, "c": 4.985}, "sites": [["Ti", "1a", 0, 0, 0], ["Ni", "4h", "1/3", "2/3", 0.2541], ["Rh", "1b", 0, 0, 0.5]], "relaxed_in": "r²SCAN", "starting_structure": "a calculated one from the Alexandria database"}, "values": {"filled_shells": {"Ti 3d": {"electrons_per_atom": 2.9, "centre_eV": -2.63, "lower_mark_eV": -4.9, "upper_mark_eV": -0.6}, "Ni 3d": {"electrons_per_atom": 8.8, "centre_eV": -2.06, "lower_mark_eV": -3.9, "upper_mark_eV": -0.6}, "Rh 4d": {"electrons_per_atom": 8.4, "centre_eV": -3.22, "lower_mark_eV": -5.0, "upper_mark_eV": -0.9}}, "states_at_the_fermi_level_per_eV_per_atom": 0.88, "mean_states_per_eV_per_atom_in_ranges_from_the_fermi_level": {"−1.5 to 0 eV": 1.76, "−0.3 to 0 eV": 0.85, "0 to 0.3 eV": 0.65, "0 to 1.5 eV": 0.74}, "shares_at_the_fermi_level_percent": {"Ni 3d": 82, "Rh 4d": 7, "Ti 3d": 5, "the rest": 6}, "states_at_the_fermi_level_per_eV_per_atom_of_its_element": {"Ti 3d": 0.28, "Ni 3d": 1.09, "Rh 4d": 0.38}}, "ground_state": {"method": "r²SCAN", "program": "our DFT code", "energy_above_hull_meV_per_atom": 84, "magnetic_order": "ferromagnetic"}, "notes_on_the_results": {"notes": ["Within 1.5 eV of the Fermi level the density of states, per eV and atom and averaged over about 0.1 eV, is highest (2.46) at −0.85 eV. Within 1.5 eV of the Fermi level it is lowest (0.51) at +0.30 eV.", "The remaining notes are on the crystal's structure and ground state.", "DFT often gives a metal weak moments that the real one lacks, so this one's may not be real."]}, "run_times": {"this_property": ["Our DFT code, r²SCAN single point with density of states (6 atoms, 700 k-points, 4,693-point k-mesh for the density of states, spin-polarised): 18 s on 16 vCPUs (AMD EPYC)."]}}